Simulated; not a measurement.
{"formula": "Sr3Mg4Ge4", "space_group": "Immm", "property": "plasma frequency and Fermi velocity", "method": {"name": "r²SCAN", "program": "The DFT code and BoltzTraP2 26.3.1", "known_error": "In our tests on 28 metals, its plasma frequencies missed the measured ones by 13% in the median and were mostly too high, most of all in the magnets Fe and FeSn, at 1.7 and 2.6 times the measured."}, "notes": ["BoltzTraP2 interpolated the bands from 965 irreducible k-points. The sums over the Fermi surface are at 300 K, without spin–orbit coupling. The plasma frequency is Drude's, unscreened. All electrons are taken to have one mean free path λ, which isn't calculated. Correlations that make electrons heavier are left out."], "caution": "Some of these results are doubtful; see the notes after them.", "values": {"plasma_frequency_eV": 1.01, "rms_fermi_velocity_1e5_m_per_s": 3.07, "resistivity_times_mean_free_path_1e-16_ohm_m2": 165, "lowest_plasma_frequency_eV": 0.5, "highest_plasma_frequency_eV": 1.44, "resistivity_times_mean_free_path_along_best_axis_1e-16_ohm_m2": 95.7, "resistivity_times_mean_free_path_along_worst_axis_1e-16_ohm_m2": 493}, "structure": {"cell": {"a": 4.672, "b": 7.419, "c": 15.388}, "sites": [["Sr", "2a", 0, 0, 0], ["Sr", "4j", 0.5, 0, 0.3834], ["Mg", "8l", 0, 0.299, 0.3284], ["Ge", "4h", 0, 0.1792, 0.5], ["Ge", "4i", 0, 0, 0.2174]], "relaxed_in": "r²SCAN", "starting_structure": "a calculated one from the Alexandria database"}, "ground_state": {"method": "r²SCAN", "program": "dft", "energy_above_hull_meV_per_atom": 14, "magnetic_order": "none"}, "notes_on_the_results": {"notes": ["The plasma frequency is 1.44 eV along a, 0.88 along b and 0.50 along c, with a root mean square of 1.01. On their own k-mesh, these sums have 0.10 states per eV and atom at the Fermi level.", "The resistivity times λ is 95.7 × 10⁻¹⁶ Ω m² along a, 174 along b and 493 along c, with a harmonic mean of 165.", "In this method it has few carriers, whose number rests on a slight overlap of the bands, so these figures are only rough."]}, "run_times": {"this_property": ["r²SCAN single point with band energies, 7 runs (11 atoms, 200 k-points): from 11 s (bands at 65 k-points) to 35 s (bands at 965 k-points) on 16 vCPUs (AMD EPYC), summing to 2.3 min.", "BoltzTraP2, band interpolation and Boltzmann transport, 4 runs (11 atoms, 4 bands): from 2 s (65 irreducible k-points) to 5 s (965 irreducible k-points) on 4 vCPUs (Intel Xeon), summing to 13 s.", "Together these used 37 vCPU-minutes."]}}